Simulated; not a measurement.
{"formula": "RuHBr4", "space_group": "C2/c", "property": "effective masses", "method": {"name": "r²SCAN+rVV10 without spin–orbit coupling or phonons, as the bare bands' conductivity masses, averaged over each edge's carriers at 300 K", "program": "The DFT code and BoltzTraP2 26.3.1"}, "notes": ["A carrier's mass is the harmonic mean over directions.", "The distance to the next band is the least at one k-point, among the states within 0.1 eV of the edge.", "The masses are averaged over magnetic domains.", "The moments are held in their order, which a real crystal may have lost at 300 K. Another order, even of nearly the same energy, can halve or double a heavy mass.", "Values are capped at 50 mₑ. A heavier mass is only rough, and the interpolation's noise can make it far too light.", "The remaining notes are on the crystal's structure and ground state.", "Without a U, the gap in r²SCAN+rVV10 of a compound with moments on an open d shell can be several times too narrow.", "r²SCAN+rVV10 can choose the wrong magnetic order, or give one to a crystal that really has none."], "caution": "Some of these results are doubtful; see the notes after them.", "structure": {"cell": {"a": 5.819, "b": 17.64, "c": 6.468, "beta": 93.21}, "sites": [["Ru", "4e", 0, 0.0508, 0.25], ["H", "4e", 0, 0.6496, 0.25], ["Br", "8f", 0.2361, 0.0476, 0.5886], ["Br", "8f", 0.2458, 0.1531, 0.1045]], "relaxed_in": "r²SCAN+rVV10", "starting_structure": "a calculated one from the Alexandria database"}, "values": {"electron_mass_mₑ": 21, "electron_masses_by_direction_mₑ": {"at 2° from c": 9.7, "along b": 31, "at 2° from the normal to the bc plane": "over 50"}, "electron_mass_within_layers_mₑ": 18, "electron_density_of_states_mass_mₑ": 11, "effective_density_of_conduction_states_at_300_K_per_cm3": 8.8e+20, "distance_to_the_next_conduction_band_of_its_spin_eV": 0.0, "hole_mass_mₑ": 6.3, "hole_masses_by_direction_mₑ": {"normal to the ab plane": 2.6, "along a": 12, "along b": "over 50"}, "hole_mass_within_layers_mₑ": 4.3, "hole_density_of_states_mass_mₑ": 9.9, "effective_density_of_valence_states_at_300_K_per_cm3": 7.8e+20, "distance_to_the_next_valence_band_of_its_spin_eV": 0.0}, "ground_state": {"method": "r²SCAN+rVV10", "program": "dft", "energy_above_hull_meV_per_atom": 46, "magnetic_order": "antiferromagnetic", "kind_of_order_is_decided_in_this_method": false}, "notes_on_the_results": {"notes": ["Electrons: 9.73 mₑ at 2° from c, 31.1 along b and 110 at 2° from the normal to the bc plane, with a harmonic mean of 20.8. Within the layers the mass runs from 9.73 mₑ at 2° from c to 110 at 2° from the normal to the bc plane, with a harmonic mean of 17.9, or 16.3 with the heavier counted as 50. Their density-of-states mass, with all bands and valleys, is 10.7 mₑ. At the edge's own wavevector, the next band of its spin lies 0.14 eV higher. Among the states within 0.1 eV of the edge, that vertical distance falls to zero.", "Holes: 2.62 mₑ normal to the ab plane, 12.0 along a and 85 along b, with a harmonic mean of 6.29. Within the layers the mass runs from 2.62 mₑ normal to the ab plane to 12.0 along a, with a harmonic mean of 4.30. Their density-of-states mass, with all bands and valleys, is 9.92 mₑ. At the edge's own wavevector, the next band of its spin lies 0.06 eV lower. Among the states within 0.1 eV of the edge, that vertical distance falls to zero.", "The gap of these bands, 0.59 eV, is well under HSE06's, 1.82, so their edges may be other states than the real ones, or have other shapes.", "The magnetic cell is twice as large as the crystal's primitive cell. That folds the bands, so the next band can be the same one, brought from another wavevector.", "The remaining notes are on the crystal's structure and ground state.", "The magnetic order is undecided, since the lowest states are too close to rank with confidence.", "The gap depends on the order: in r²SCAN+rVV10 and on the same k-points, another state, with a net moment of 1.0 μB per formula unit, has a gap that is 0.15 eV narrower.", "The ground state leaves out spin–orbit coupling, which is strong on Ru, and can change or remove the moments, and with them the order and any gap."], "on_the_method": {"known_error": "We have no test on magnets or on bands as narrow as its electrons' and holes', whose masses depend strongly on the functional, and whose real carriers often hop as small polarons."}}, "run_times": {"this_property": ["r²SCAN+rVV10 single point with band energies, 6 runs (24 atoms, 72 k-points, spin-polarised): from 43 s (bands at 2 k-points) to 3.5 min (bands at 320 k-points) on 16 vCPUs (Intel Xeon), summing to 11 min.", "BoltzTraP2, band interpolation and Boltzmann transport (24 atoms, 18 bands, 494 irreducible k-points): 6 s on 4 vCPUs (Intel Xeon).", "Together these used 2.9 vCPU-hours."]}}